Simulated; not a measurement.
{"formula": "La3RhO6", "space_group": "R-3", "property": "Seebeck coefficient against doping and temperature", "of": {"carriers": "holes"}, "method": {"name": "Boltzmann equation at a constant relaxation time, on HSE06's bands with spin–orbit coupling, as our own script fitted them to its levels and r²SCAN's", "program": "The DFT code and BoltzTraP2 26.3.1", "known_error": "In our only tests with gaps over 1 eV in r²SCAN, on three oxides and TiCoSb, whose gaps reach 2.2 eV, it fell short of all 14 measured coefficients, typically by a third."}, "notes": ["BoltzTraP2 interpolated the bands from 39 k-points that symmetry leaves distinct, and misses further points near the edges by about 1 meV.", "Each mass is that of one parabolic band with as many holes and the same conductivity or Seebeck coefficient.", "The values without an axis are for grains of all orientations side by side.", "While one sign of carrier conducts, the coefficient depends on how the relaxation time changes with energy, and not on its length. The second set of values has scattering in proportion to the density of states, which in doped crystals missed measurements by more, nearly always falling short, and sometimes had the wrong sign.", "Doping only moves the Fermi level in the static crystal's bands, which is crude at 10²¹ per cm³. Phonon drag and polarons are left out, and whether the crystal can be so doped or so heated isn't calculated.", "The remaining notes are on the crystal's structure and ground state.", "In our tests on compounds of Rh, Ir, Pd, Pt or Au with oxygen or a halogen, the gap in r²SCAN was typically 30 to 50% narrower than HSE06's, which may itself be too wide."], "caution": "Some of these results are doubtful; see the notes after them.", "values": {"net_doping_per_cm3": [1e+18, 1e+19, 1e+20, 1e+21], "seebeck_coefficient_microvolt_per_K": {"300 K": [728, 529, 331, 134], "600 K": [771, 573, 374, 173], "900 K": [810, 612, 414, 217]}, "seebeck_coefficient_with_scattering_by_density_of_states_microvolt_per_K": {"300 K": [667, 469, 273, 90], "600 K": [745, 546, 348, 152], "900 K": [791, 592, 394, 199]}, "seebeck_coefficient_by_axis_microvolt_per_K": {"a": {"300 K": [732, 534, 336, 139], "600 K": [776, 578, 379, 178], "900 K": [818, 619, 421, 224]}, "c": {"300 K": [720, 522, 324, 127], "600 K": [763, 565, 366, 163], "900 K": [798, 600, 401, 203]}}, "conductivity_over_relaxation_time_1e18_per_ohm_m_s": {"300 K": [0.0012, 0.012, 0.12, 0.94], "600 K": [0.00063, 0.0063, 0.062, 0.53], "900 K": [0.00045, 0.0045, 0.045, 0.41]}, "conductivity_over_relaxation_time_by_axis_1e18_per_ohm_m_s": {"a": {"300 K": [0.0011, 0.011, 0.11, 0.86], "600 K": [0.00058, 0.0058, 0.057, 0.5], "900 K": [0.00043, 0.0043, 0.043, 0.39]}, "c": {"300 K": [0.0015, 0.015, 0.14, 1.1], "600 K": [0.00072, 0.0072, 0.071, 0.6], "900 K": [0.00049, 0.0049, 0.049, 0.44]}}, "fermi_level_below_the_valence_band_top_eV": {"300 K": [-0.17, -0.11, -0.05, 0.01], "600 K": [-0.4, -0.28, -0.16, -0.03], "900 K": [-0.63, -0.45, -0.27, -0.08]}, "conductivity_mass_in_electron_masses": {"300 K": [23, 23, 24, 30], "600 K": [45, 45, 46, 53], "900 K": [62, 62, 63, 69]}, "seebeck_mass_in_electron_masses": {"300 K": [6.1, 6.1, 6.1, 5.2], "600 K": [4.3, 4.3, 4.3, 3.8], "900 K": [3.9, 3.9, 3.9, 3.7]}, "highest_power_factor_over_relaxation_time_1e10_W_per_m_K2_s": {"300 K": 2.0, "600 K": 1.6, "900 K": 1.9}, "doping_at_that_power_factor_per_cm3": {"300 K": 5e+20, "600 K": 7e+20, "900 K": 1e+21}, "seebeck_coefficient_at_that_power_factor_microvolt_per_K": {"300 K": 197, "600 K": 200, "900 K": 217}, "gap_of_these_bands_eV": 3.23}, "structure": {"cell": {"a": 10.173, "c": 10.376}, "sites": [["La", "18f", 0.0477, 0.2686, 0.1805], ["Rh", "3a", 0, 0, 0], ["Rh", "3b", 0, 0, 0.5], ["O", "18f", 0.0308, 0.194, 0.904], ["O", "18f", 0.0394, 0.1989, 0.3992]], "relaxed_in": "r²SCAN", "starting_structure": "a calculated one from the Alexandria database"}, "ground_state": {"method": "r²SCAN", "program": "dft", "energy_above_hull_meV_per_atom": 61, "magnetic_order": "none"}, "notes_on_the_results": {"notes": ["The holes are so heavy that they may hop rather than move in bands, which the calculation assumes.", "The bands are r²SCAN's, corrected by a fit to HSE06's own levels at 31 k-points. Near the edges the fit misses a point that is left out of it by about 1 meV, on average.", "The bands have a gap of 3.23 eV, against a gap of 1.67 eV in r²SCAN with spin–orbit coupling. HSE06 places f bands only roughly, so these results would be unreliable if the narrow f bands of La lay near a band edge, which this calculation doesn't tell.", "Within 0.3 eV of their top, the valence bands have maxima at Γ (one valley), at the zone-boundary point k = (0.5, 0, 0.5) (3 valleys, 0.21 eV lower) and at a point near k = (0, 0, 0.4) (2 valleys, 0.26 eV lower). Here k is in the reciprocal axes of the conventional cell. Valleys with a barrier of under 15 meV between them count as one.", "The highest power factor is sought among the dopings of 10¹⁷ to 10²¹ per cm³ that give the coefficient the carriers' own sign, and leave the Fermi level within 0.5 eV of the gap. At 900 K it is still rising at one of those limits."]}, "run_times": {"this_property": ["r²SCAN+SOC single point with band energies, 4 runs (20 atoms, 54 k-points): from 22 s (bands at 26 k-points) to 62 s (bands at 36 k-points) on 16 vCPUs, summing to 2.4 min.", "Gaussian-process model of a hybrid's correction to the bands, 3 runs: 1 s each on 4 vCPUs (AMD EPYC), summing to 3 s.", "HSE06+SOC single point with band energies, 4 runs (20 atoms, 3×3×3 k-mesh, light settings): from 2.5 min (bands at 7 k-points) to 3.7 min (bands at 6 k-points) on 32 vCPUs (Intel Xeon), summing to 12 min.", "BoltzTraP2, band interpolation and Boltzmann transport (20 atoms, 10 bands, 39 irreducible k-points): 3 s on 4 vCPUs (AMD EPYC).", "BoltzTraP2, band interpolation and search for valleys (20 atoms, 10 bands, 39 irreducible k-points): 2 s on 4 vCPUs (AMD EPYC).", "Together these used 7.3 vCPU-hours."]}}